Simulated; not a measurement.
{"formula": "Ti7WN8", "space_group": "Fm-3m", "property": "lattice thermal conductivity", "of": {"temperature_K": 300}, "method": {"name": "harmonic phonons by finite displacements in r²SCAN", "program": "Our DFT code for the forces and phonopy 4.13 for the interpolation, with our own scripts for the force constants and sums", "known_error": "In our tests of r²SCAN, 11 of 136 crystals with a measured structure had an imaginary mode, and in 7 crystals whose lowest mode was at 20i to 73i cm⁻¹, VASP's lay within 9 cm⁻¹ of it."}, "notes": ["The electrons are smeared by 0.15 eV, which weakens any anomaly that comes from the Fermi surface.", "In a metal an imaginary mode can depend on the functional: in our test on a compound without moments, one of about 70i cm⁻¹ in r²SCAN was a real 75 in PBEsol.", "The k-points can move a metal's low modes far: in our tests a denser mesh raised one by half in one metal, and made a large imaginary one real in another.", "The values leave out spin–orbit coupling."], "caution": "Some of these results are doubtful; see the notes after them.", "structure": {"cell": {"a": 8.484}, "sites": [["Ti", "4a", 0, 0, 0], ["Ti", "24d", 0, 0.25, 0.25], ["W", "4b", 0.5, 0.5, 0.5], ["N", "8c", 0.25, 0.25, 0.25], ["N", "24e", 0.247, 0, 0]], "relaxed_in": "r²SCAN", "starting_structure": "an ordered model of a disordered alloy, made by putting other elements into a structure from the Materials Project or the Crystallography Open Database and relaxing it with the learned potential PET-OMat"}, "values": {"conductivity_W_per_m_K": null}, "ground_state": {"method": "r²SCAN", "program": "our DFT code", "energy_above_hull_meV_per_atom": 53, "magnetic_order": "none"}, "notes_on_the_results": {"notes": ["No conductivity was calculated, since the Boltzmann equation needs every phonon to be real.", "The imaginary modes weren't calculated again with more k-points, although too few can make one where the bands are steep.", "There are imaginary modes at 1 of the 3 wavevectors that were calculated. The lowest calculated mode is 165i cm⁻¹ at L. It has 50% of its kinetic energy on W, 40% on Ti and 10% on N, and moves the atoms mostly across the wavevector. So the crystal, as calculated, would distort at 0 K, unless zero-point motion prevents it. Heat can make such a structure stable, which harmonic phonons can't show."]}, "run_times": {"this_property": ["Our DFT code, r²SCAN single point (16 atoms, 8×8×8 k-mesh): 13 s on 4 vCPUs (AMD EPYC).", "Our DFT code, r²SCAN single point, 17 runs: from 33 s (16 atoms, 8×8×8 k-mesh) to 82 s (32 atoms, 256 k-points) on 16 vCPUs (AMD EPYC), summing to 17 min.", "phonopy, phonon spectrum and thermal properties from given force constants (16 atoms): 3 s on 4 vCPUs (Intel Xeon).", "phonopy, phonon density of states from given force constants (16 atoms): 2 s on 4 vCPUs (Intel Xeon).", "Together these used 4.6 vCPU-hours."]}}